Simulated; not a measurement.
{"formula": "Sb5O7I", "space_group": "P-62c", "property": "Bader charges", "method": {"name": "r²SCAN+rVV10, with Bader's analysis of the density", "program": "our DFT code", "known_error": "In our tests on over 100 crystals, our DFT code's and VASP's mean charges of an element differed by 0.01 e in the median, and by about 0.3 e at most, in perchlorates, where our DFT code's match a calculation with all the electrons."}, "notes": ["A Bader charge is not an oxidation state: in a salt it's usually smaller, and in an alloy it also counts how the atoms share the space.", "Our own script averages the atoms' charges, and gives any maximum of the density on a bond between two like atoms of a non-metal or metalloid to those atoms.", "The values leave out spin–orbit coupling.", "The remaining notes are on the crystal's structure and ground state.", "A real form can lie above another if it is made at high pressure or temperature. DFT can also misrank two forms, as r²SCAN puts rutile above anatase, and hcp Co above bcc.", "The gap in r²SCAN+rVV10 is typically 20 to 30% too narrow, by our tests.", "With spin–orbit coupling a gap in r²SCAN+rVV10 is usually too narrow, so it needn't be nearer the real one than the gap without."], "caution": "The crystal's structure or ground state is in some doubt; see the notes after the results.", "structure": {"cell": {"a": 6.774, "c": 12.61}, "sites": [["Sb", "4f", "1/3", "2/3", 0.5488], ["Sb", "6h", 0.0373, 0.3565, 0.25], ["O", "2c", "1/3", "2/3", 0.25], ["O", "12i", 0.058, 0.5532, 0.6392], ["I", "2a", 0, 0, 0]], "relaxed_in": "r²SCAN+rVV10", "starting_structure": "a calculated one from the Materials Project"}, "values": {"mean_charges_e": {"Sb": 1.94, "O": -1.3, "I": -0.65}, "mean_basin_volumes_Å3": {"Sb": 20.8, "O": 14.5, "I": 45.5}}, "ground_state": {"method": "r²SCAN+rVV10", "program": "our DFT code", "energy_above_hull_meV_per_atom": 11, "magnetic_order": "none"}, "notes_on_the_results": {"notes": ["The remaining notes are on the crystal's structure and ground state.", "Another structure of this formula, a measured one (COD 2106366) in space group P2_1/c, lies 7 meV per atom below the crystal.", "The ground state's band edges weren't searched for again with spin–orbit coupling, so its gap with that may be too wide."]}, "run_times": {"this_property": ["Our DFT code, r²SCAN+rVV10 single point with Bader charges (26 atoms, 108 k-points): 22 s on 16 vCPUs (Intel Xeon)."]}}